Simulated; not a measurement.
{"formula": "SiC", "space_group": "P6_3mc", "property": "Seebeck coefficient against doping and temperature", "of": {"carriers": "electrons"}, "method": {"name": "Boltzmann equation at a constant relaxation time, on HSE06's bands with spin–orbit coupling, as our own script fitted them to its levels and r²SCAN's", "program": "The DFT code and BoltzTraP2 26.3.1", "known_error": "In our only tests with gaps over 1 eV in r²SCAN, on three oxides and TiCoSb, whose gaps reach 2.2 eV, it fell short of all 14 measured coefficients, typically by a third. Our checks add no k-points between the lines that a note describes, so a value can occasionally be off by several times what they show, above all where many bands cross near an edge, as in a supercell."}, "notes": ["Each mass is that of one parabolic band with as many electrons and the same conductivity or Seebeck coefficient.", "The values without an axis are for grains of all orientations side by side.", "While one sign of carrier conducts, the coefficient depends on how the relaxation time changes with energy, and not on its length. The second set of values has scattering in proportion to the density of states, which in doped crystals missed measurements by more, nearly always falling short, and sometimes had the wrong sign.", "The highest power factor is sought among the dopings of 10¹⁷ to 10²¹ per cm³ that give the coefficient the carriers' own sign, and leave the Fermi level within 0.5 eV of the gap.", "Doping only moves the Fermi level in the static crystal's bands, which is crude at 10²¹ per cm³. Phonon drag and polarons are left out, and whether the crystal can be so doped or so heated isn't calculated.", "The remaining notes are on the crystal's structure and ground state.", "The gap in r²SCAN is typically 20 to 30% too narrow, by our tests."], "caution": "The crystal's structure or ground state is in some doubt; see the notes after the results.", "values": {"net_doping_per_cm3": [1e+18, 1e+19, 1e+20, 1e+21], "seebeck_coefficient_microvolt_per_K": {"300 K": [-551, -354, -164, -42], "600 K": [-631, -433, -238, -77], "900 K": [-678, -480, -284, -106]}, "seebeck_coefficient_with_scattering_by_density_of_states_microvolt_per_K": {"300 K": [-525, -328, -139, -29], "600 K": [-598, -400, -205, -59], "900 K": [-643, -445, -250, -85]}, "seebeck_coefficient_by_axis_microvolt_per_K": {"a": {"300 K": [-550, -352, -163, -44], "600 K": [-632, -434, -240, -79], "900 K": [-680, -482, -286, -108]}, "c": {"300 K": [-570, -371, -172, -13], "600 K": [-623, -425, -225, -39], "900 K": [-653, -454, -255, null]}}, "conductivity_over_relaxation_time_1e18_per_ohm_m_s": {"300 K": [0.057, 0.57, 5.8, 56], "600 K": [0.058, 0.58, 5.8, 56], "900 K": [0.057, 0.57, 5.7, 55]}, "conductivity_over_relaxation_time_by_axis_1e18_per_ohm_m_s": {"a": {"300 K": [0.079, 0.79, 7.9, 79], "600 K": [0.079, 0.79, 7.9, 78], "900 K": [0.079, 0.79, 7.9, 77]}, "c": {"300 K": [0.014, 0.14, 1.6, 11], "600 K": [0.015, 0.15, 1.5, 10], "900 K": [0.014, 0.14, 1.3, null]}}, "fermi_level_above_the_conduction_band_bottom_eV": {"300 K": [-0.11, -0.04, 0.03, 0.24], "600 K": [-0.26, -0.14, -0.01, 0.23], "900 K": [-0.43, -0.25, -0.06, 0.22]}, "conductivity_mass_in_electron_masses": {"300 K": [0.49, 0.49, 0.49, 0.5], "600 K": [0.49, 0.49, 0.49, 0.51], "900 K": [0.49, 0.49, 0.5, 0.52]}, "seebeck_mass_in_electron_masses": {"300 K": [1.6, 1.6, 1.5, 1.4], "600 K": [1.5, 1.5, 1.4, 1.3], "900 K": [1.4, 1.4, 1.4, 1.3]}, "highest_power_factor_over_relaxation_time_1e10_W_per_m_K2_s": {"300 K": 16, "600 K": 40, "900 K": 67}, "doping_at_that_power_factor_per_cm3": {"300 K": 1e+20, "600 K": 4e+20, "900 K": 5e+20}, "seebeck_coefficient_at_that_power_factor_microvolt_per_K": {"300 K": -144, "600 K": -141, "900 K": -152}, "gap_of_these_bands_eV": 2.91}, "structure": {"cell": {"a": 3.079, "c": 15.106}, "sites": [["Si", "2a", 0, 0, 0], ["Si", "2b", "1/3", "2/3", 0.1668], ["Si", "2b", "1/3", "2/3", 0.8333], ["C", "2a", 0, 0, 0.3746], ["C", "2b", "1/3", "2/3", 0.0418], ["C", "2b", "1/3", "2/3", 0.7083]], "relaxed_in": "r²SCAN", "starting_structure": "a measured one from the Crystallography Open Database"}, "ground_state": {"method": "r²SCAN", "program": "dft", "energy_above_hull_meV_per_atom": 0, "magnetic_order": "none"}, "notes_on_the_results": {"notes": ["The bands are r²SCAN's, corrected by a fit to HSE06's own levels at 57 k-points. Near the edges the fit misses a point that is left out of it by about 1 meV, on average.", "The bands have a gap of 2.91 eV, against a gap of 2.38 eV in r²SCAN with spin–orbit coupling.", "The sums count the calculated bands' states within 1.2 eV of the band edges, with BoltzTraP2's limit on the Fermi function's argument (fd._FD_XMAX) set to 60. For the second set, our script finds the mean squared velocity at each energy in bins of 0.005 meV, on up to eight randomly shifted k-meshes.", "BoltzTraP2 interpolated the bands from 207 k-points that symmetry leaves distinct, and misses further points near the edges by about 2 meV. The crystal's lattice planes lie up to 15.1 Å apart, so each k-point near a band edge was put on a line of 12 across the zone, at right angles to those planes. As a check, the sums were repeated with lines of half as many, and with a Fourier series that is smoother from one line to the next, each time with other random shifts. That changes the given tables of Seebeck coefficients and conductivities by 5% or less, with a coefficient's size taken as at least 86 μV/K and at most 500. Any that it changes by over 5%, or doesn't give, is null, as is an axis's coefficient wherever its conductivity is. So is any mass or power factor that rests on one, or itself changes by over 10%, or whose best doping isn't settled.", "The remaining notes are on the crystal's structure and ground state.", "One structure of this formula that might lie lower, SiC (a second form in space group R3m, with 98 atoms in its primitive cell), went uncalculated, so the energy above the hull may be too low."]}, "run_times": {"this_property": ["r²SCAN+SOC single point with band energies, 5 runs (12 atoms, 128 k-points): from 9 s (bands at 41 k-points) to 42 s (bands at 92 k-points) on 16 vCPUs, summing to 97 s.", "Gaussian-process model of a hybrid's correction to the bands, 3 runs: 2 s each on 4 vCPUs (AMD EPYC), summing to 6 s.", "HSE06+SOC single point with band energies, 2 runs (12 atoms, 72 k-points, light settings): 3.7 min (bands at 19 k-points) and 7.5 min (bands at 24 k-points) on 16 vCPUs (AMD EPYC).", "BoltzTraP2, band interpolation and Boltzmann transport, 3 runs (12 atoms, 32 bands): from 53 s to 60 s (both of those: 207 irreducible k-points) on 4 vCPUs (AMD EPYC), summing to 2.9 min.", "Together these used 3.6 vCPU-hours."]}}